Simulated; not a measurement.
{"formula": "Sr4PtO6", "space_group": "R-3c", "property": "surface energy and band edges", "of": {"face": "(0 1 -1 2)", "termination": "half a plane of Sr, with O at 0.69 Å beneath it as cut"}, "method": {"name": "r²SCAN on a slab, with HSE06 for the band edges that are marked so", "program": "dft", "known_error": "In our tests on ten faces, ionisation energies were on average 0.4 eV off in HSE06 and 0.8 in r²SCAN, and up to 1.1 and 1.7 too low (MgO), and seven faces' affinities 0.3 and 0.4 eV off on average, and up to 0.9 and 1.2; the surface energy is untested."}, "notes": ["The band edges are the crystal's own, and leave out the face's states in the gap.", "The cut leaves half of one plane on each side, and a face that ends in a whole plane can have very different values.", "The cut breaks 26.8 Sr–O (2.46 to 2.76 Å) bonds per nm², for the two new faces together.", "The slab is bare and stoichiometric. A learned potential (PET-OMat) chose its cut and starting positions, from which r²SCAN relaxed it, with its middle held. A reconstruction may have been missed.", "The values leave out spin–orbit coupling.", "The remaining notes are on the crystal's structure and ground state.", "In our tests on compounds of Rh, Ir, Pd, Pt or Au with oxygen or a halogen, the gap in r²SCAN was typically 30 to 50% narrower than HSE06's, which may itself be too wide."], "caution": "Some of these results are doubtful; see the notes after them.", "values": {"surface_energy_J_per_m2": 1.3, "ionisation_energy_eV": 1.82, "electron_affinity_eV": -0.84, "ionisation_energy_hse06_eV": 2.51, "electron_affinity_hse06_eV": -1.45, "gap_at_face_eV": 1.1, "empty_surface_states_below_conduction_bottom_eV": 1.56, "tensile_surface_stress_averaged_over_directions_N_per_m": 1.3, "outer_atoms_move_out_from_slab_middle_A": {"Sr": {"least": -0.26, "greatest": 0.08}}}, "structure": {"cell": {"a": 9.749, "c": 11.913}, "sites": [["Sr", "6a", 0, 0, 0.25], ["Sr", "18e", 0.368, 0, 0.25], ["Pt", "6b", 0, 0, 0], ["O", "36f", 0.0272, 0.1852, 0.4]], "relaxed_in": "r²SCAN", "starting_structure": "a measured one from the Crystallography Open Database", "slab": {"atoms": 110, "thickness_A": 24.3, "surface_cell": {"a": 6.89, "b": 9.75, "gamma": 90.0}}}, "ground_state": {"method": "r²SCAN", "program": "dft", "energy_above_hull_meV_per_atom": 0, "magnetic_order": "none"}, "notes_on_the_results": {"notes": ["The lowest of the face's empty states lies only 0.73 eV under the vacuum level, and so may reach well outside the face."]}, "run_times": {"this_property": ["The learned potential PET-OMat, first guess at the structure, which DFT may not use (22 atoms): 8 s on 4 vCPUs (Intel Xeon).", "The learned potential PET-OMat, screening and relaxations of candidate slabs, 3 runs (at most 128 atoms): from 1.7 min (1 face) to 6.2 min (12 faces) on 16 vCPUs, summing to 9.7 min.", "r²SCAN relaxation in a fixed cell, 6 runs (cell with vacuum): from 31 s (66 atoms, 6 k-points, 4 steps) to 92 s (110 atoms, 6 k-points, 6 steps) on 16 vCPUs (AMD EPYC), summing to 6.0 min.", "r²SCAN single point, 10 runs (cell with vacuum): from 19 s (66 atoms, 4 k-points) to 1.7 min (66 atoms, 25 k-points) on 16 vCPUs (AMD EPYC), summing to 7.7 min.", "r²SCAN single point, 4 runs (22 atoms): from 14 s (36 k-points) to 33 s (45 k-points) on 4 vCPUs (AMD EPYC), summing to 94 s.", "r²SCAN single point with band energies, 3 runs (cell with vacuum): from 1.8 min (110 atoms, 9 k-points, bands at 17 k-points) to 2.5 min (66 atoms, 25 k-points, bands at 20 k-points) on 16 vCPUs (AMD EPYC), summing to 6.3 min.", "r²SCAN single point with band energies, 2 runs (22 atoms, bands at 1 k-point): 14 s (3×3×3 k-mesh) and 15 s (32 k-points) on 4 vCPUs (AMD EPYC).", "HSE06 single point with band energies (22 atoms, 32 k-points, bands at 1 k-point): 43 s on 16 vCPUs (AMD EPYC).", "HSE06 single point, 3 runs (cell with vacuum): from 13 min (44 atoms, 9 k-points) to 1.8 h (66 atoms, 4 k-points) on 16 vCPUs (AMD EPYC), summing to 2.4 h.", "Together these used 46 vCPU-hours.", "These runs were for 3 cuts of its faces together."]}}